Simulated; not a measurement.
{"material": "amorphous Al₀.₉Ga₀.₁O₁.₅ on GaN", "family": "amorphous insulators on GaN and silicon carbide", "design": {"channel": "GaN", "host": "Al", "guest": "Ga", "share": 0.1, "nitrogen": 0}, "what": "one periodic stack of amorphous Al₀.₉Ga₀.₁O₁.₅ and GaN(0001), with two interfaces", "formula": "Al47Ga125H18N120O87", "method": "Quenched from the melt with the learned potential PET-MAD, and partly relaxed in r²SCAN with the channel's inner planes held. The barriers use this stack's line-up, HSE06 edges for the channel, and dielectric-dependent PBE0 edges for the vibrating glass. The channel is two mirrored halves, whose backs are capped with hydrogen and face each other across a gap.", "check_against_measurements": {"summary": "Barriers for holes were compared with 18 photoemission values from three groups, mostly of simple oxides on GaN. A change of insulator within one group's values was 0.63 eV off, against 1.03 eV for predicting no change, but among the metal oxides alone it was hardly better than predicting no change. Barriers for electrons failed the same check (1.6 eV off, no better than no change), and oxynitrides, the interface's own dipole and the other properties are unchecked.", "properties": {"barrier for holes": {"bar": "missed, with an error in a change of 0.63 eV, where 0.5 was allowed and predicting no change gives 1.03", "least_change_taken_as_resolved": "0.65 eV"}}, "failed": {"barrier for electrons": "an error in a change of 1.63 eV, against a bar of 0.50 and 1.60 for predicting no change"}}, "known_limit": "Against 12 measured cases on GaN and SiC, ten of this method's conduction edges were within about 0.8 eV, as often high as low. MgO's was about 3 eV too low, and that of an oxide of Al and Ti 1.5 eV too high. So a change in the barrier for electrons between insulators was no better than predicting none.", "caveats": ["By our own rule, a cell is partly crystallised if its cations' strongest Bragg peak is over half a perfect crystal's. Glassy ones have 0.15 to 0.4 of it, and some lie between.", "The hybrid's gaps of these glasses can miss those of real films by about 2 eV either way. Silica's is 9.9 eV against a measured 8.9 (Afanas'ev and Stesmans, 2000), and MgO's barriers on GaN are 2.3 eV for holes and 0.1 for electrons, against a measured 1.2 and 2.8 (Supardan and colleagues, 2019)."], "against_photoemission": "This very pair wasn't compared. In the check's Al₂O₃ on GaN, the insulator's conduction edge over the channel's valence edge is 0.13 eV above the median of 3 series of measurements (whose values span 0.8 eV), and the barrier for holes is within 0.1 eV of the median of 2 series of measurements (whose values span 0.8 eV). This design may miss by another amount.", "quench_ps": 13.8, "partly_crystallised": false, "strongest_bragg_peak_of_the_cations": 0.209, "barriers_ev": {"electrons": 2.134, "holes": 1.507}, "r2scan_gap_at_one_k_point_ev": 1.991, "largest_force_left_ev_angstrom": 0.063, "structure_from_learned_potential": {"lattice_angstrom": [[9.567, 5.524, 0.0], [-9.567, 5.524, 0.0], [0.0, 0.0, 45.299]], "sites_fractional": [["Ga", 1.0, 0.4928, 0.6193], ["Ga", 0.1621, 0.821, 0.6184], ["Ga", 0.9931, 0.9941, 0.6186], ["Ga", 0.1644, 0.3268, 0.6175], ["Ga", 0.3307, 0.6592, 0.6174], ["Ga", 0.3321, 0.1658, 0.6199], ["Ga", 0.5038, 0.4996, 0.6204], ["Ga", 0.6625, 0.8325, 0.6184], ["Ga", 0.4888, 0.9945, 0.6217], ["Ga", 0.6628, 0.3309, 0.6195], ["Ga", 0.8305, 0.6642, 0.6213], ["Ga", 0.8292, 0.159, 0.6192], ["N", 0.1628, 0.6568, 0.6038], ["N", 0.3257, 0.9956, 0.6059], ["N", 0.1639, 0.1587, 0.6053], ["N", 0.3336, 0.4931, 0.6051], ["N", 0.4939, 0.8326, 0.6052], ["N", 0.497, 0.3292, 0.6047], ["N", 0.6683, 0.6684, 0.6052], ["N", 0.8295, 0.9966, 0.6038], ["N", 0.6604, 0.1603, 0.6073], ["N", 0.8328, 0.497, 0.6069], ["N", 0.9977, 0.8273, 0.6059], ["N", 0.996, 0.3264, 0.6047], ["Ga", 0.1661, 0.6653, 0.5614], ["Ga", 0.3327, 0.9998, 0.5624], ["Ga", 0.1667, 0.1651, 0.562], ["Ga", 0.3341, 0.4991, 0.562], ["Ga", 0.4995, 0.8341, 0.5621], ["Ga", 0.4994, 0.333, 0.5621], ["Ga", 0.6672, 0.667, 0.5623], ["Ga", 0.8329, 0.9997, 0.5615], ["Ga", 0.6655, 0.1654, 0.5629], ["Ga", 0.8335, 0.5001, 0.5628], ["Ga", 0.9993, 0.8321, 0.5625], ["Ga", 0.9993, 0.3325, 0.5618], ["N", 0.0, 0.5, 0.5479], ["N", 0.1667, 0.8333, 0.5479], ["N", 0.0, 0.0, 0.5479], ["N", 0.1667, 0.3333, 0.5479], ["N", 0.3333, 0.6667, 0.5479], ["N", 0.3333, 0.1667, 0.5479], ["N", 0.5, 0.5, 0.5479], ["N", 0.6667, 0.8333, 0.5479], ["N", 0.5, 0.0, 0.5479], ["N", 0.6667, 0.3333, 0.5479], ["N", 0.8333, 0.6667, 0.5479], ["N", 0.8333, 0.1667, 0.5479], ["Ga", 0.0, 0.5, 0.5047], ["Ga", 0.1667, 0.8333, 0.5047], ["Ga", 0.0, 0.0, 0.5047], ["Ga", 0.1667, 0.3333, 0.5047], ["Ga", 0.3333, 0.6667, 0.5047], ["Ga", 0.3333, 0.1667, 0.5047], ["Ga", 0.5, 0.5, 0.5047], ["Ga", 0.6667, 0.8333, 0.5047], ["Ga", 0.5, 0.0, 0.5047], ["Ga", 0.6667, 0.3333, 0.5047], ["Ga", 0.8333, 0.6667, 0.5047], ["Ga", 0.8333, 0.1667, 0.5047], ["N", 0.1667, 0.6667, 0.4906], ["N", 0.3333, 1.0, 0.4906], ["N", 0.1667, 0.1667, 0.4906], ["N", 0.3333, 0.5, 0.4906], ["N", 0.5, 0.8333, 0.4906], ["N", 0.5, 0.3333, 0.4906], ["N", 0.6667, 0.6667, 0.4906], ["N", 0.8333, 1.0, 0.4906], ["N", 0.6667, 0.1667, 0.4906], ["N", 0.8333, 0.5, 0.4906], ["N", 0.0, 0.8333, 0.4906], ["N", 1.0, 0.3333, 0.4906], ["Ga", 0.1667, 0.6667, 0.4474], ["Ga", 0.3333, 1.0, 0.4474], ["Ga", 0.1667, 0.1667, 0.4474], ["Ga", 0.3333, 0.5, 0.4474], ["Ga", 0.5, 0.8333, 0.4474], ["Ga", 0.5, 0.3333, 0.4474], ["Ga", 0.6667, 0.6667, 0.4474], ["Ga", 0.8333, 1.0, 0.4474], ["Ga", 0.6667, 0.1667, 0.4474], ["Ga", 0.8333, 0.5, 0.4474], ["Ga", 0.0, 0.8333, 0.4474], ["Ga", 1.0, 0.3333, 0.4474], ["N", 0.0, 0.5, 0.4333], ["N", 0.1667, 0.8333, 0.4333], ["N", 0.0, 0.0, 0.4333], ["N", 0.1667, 0.3333, 0.4333], ["N", 0.3333, 0.6667, 0.4333], ["N", 0.3333, 0.1667, 0.4333], ["N", 0.5, 0.5, 0.4333], ["N", 0.6667, 0.8333, 0.4333], ["N", 0.5, 0.0, 0.4333], ["N", 0.6667, 0.3333, 0.4333], ["N", 0.8333, 0.6667, 0.4333], ["N", 0.8333, 0.1667, 0.4333], ["Ga", 0.0, 0.5, 0.3901], ["Ga", 0.1667, 0.8333, 0.3901], ["Ga", 0.0, 0.0, 0.3901], ["Ga", 0.1667, 0.3333, 0.3901], ["Ga", 0.3333, 0.6667, 0.3901], ["Ga", 0.3333, 0.1667, 0.3901], ["Ga", 0.5, 0.5, 0.3901], ["Ga", 0.6667, 0.8333, 0.3901], ["Ga", 0.5, 0.0, 0.3901], ["Ga", 0.6667, 0.3333, 0.3901], ["Ga", 0.8333, 0.6667, 0.3901], ["Ga", 0.8333, 0.1667, 0.3901], ["N", 0.1667, 0.6667, 0.3759], ["N", 0.3333, 1.0, 0.3759], ["N", 0.1667, 0.1667, 0.3759], ["N", 0.3333, 0.5, 0.3759], ["N", 0.5, 0.8333, 0.3759], ["N", 0.5, 0.3333, 0.3759], ["N", 0.6667, 0.6667, 0.3759], ["N", 0.8333, 1.0, 0.3759], ["N", 0.6667, 0.1667, 0.3759], ["N", 0.8333, 0.5, 0.3759], ["N", 0.0, 0.8333, 0.3759], ["N", 1.0, 0.3333, 0.3759], ["H", 0.3333, 1.0, 0.3534], ["H", 0.1667, 0.1667, 0.3534], ["H", 0.3333, 0.5, 0.3534], ["H", 0.5, 0.8333, 0.3534], ["H", 0.6667, 0.6667, 0.3534], ["H", 0.6667, 0.1667, 0.3534], ["H", 0.8333, 0.5, 0.3534], ["H", 0.0, 0.8333, 0.3534], ["H", 1.0, 0.3333, 0.3534], ["Ga", 0.0076, 0.5015, 0.0011], ["Ga", 0.1703, 0.8319, 0.0003], ["Ga", 0.007, 0.0009, 0.0014], ["Ga", 0.17, 0.332, 0.0034], ["Ga", 0.3444, 0.6685, 0.0014], ["Ga", 0.3439, 0.17, 0.0009], ["Ga", 0.503, 0.4975, 0.0011], ["Ga", 0.6739, 0.8427, 0.9966], ["Ga", 0.5085, 0.0095, 0.9979], ["Ga", 0.6744, 0.3404, 0.0001], ["Ga", 0.8331, 0.6659, 0.9997], ["Ga", 0.8382, 0.1689, 0.0012], ["N", 0.1751, 0.6686, 0.0141], ["N", 0.3372, 0.9982, 0.0132], ["N", 0.1735, 0.1662, 0.0154], ["N", 0.3372, 0.4997, 0.015], ["N", 0.5068, 0.8408, 0.013], ["N", 0.507, 0.3354, 0.0156], ["N", 0.6688, 0.6721, 0.0129], ["N", 0.8409, 0.0025, 0.0141], ["N", 0.6728, 0.1723, 0.0145], ["N", 0.8423, 0.505, 0.014], ["N", 0.003, 0.8311, 0.014], ["N", 0.0041, 0.3352, 0.0155], ["Ga", 0.1678, 0.667, 0.0574], ["Ga", 0.3343, 0.9996, 0.0569], ["Ga", 0.1676, 0.1661, 0.058], ["Ga", 0.3342, 0.5002, 0.058], ["Ga", 0.502, 0.8355, 0.0565], ["Ga", 0.5009, 0.3336, 0.0579], ["Ga", 0.6672, 0.6684, 0.0566], ["Ga", 0.8338, 0.9997, 0.0571], ["Ga", 0.667, 0.1674, 0.0572], ["Ga", 0.8342, 0.5005, 0.0573], ["Ga", 0.0002, 0.8326, 0.0573], ["Ga", 0.9999, 0.3333, 0.0581], ["N", 0.0, 0.5, 0.0715], ["N", 0.1667, 0.8333, 0.0715], ["N", 0.0, 0.0, 0.0715], ["N", 0.1667, 0.3333, 0.0715], ["N", 0.3333, 0.6667, 0.0715], ["N", 0.3333, 0.1667, 0.0715], ["N", 0.5, 0.5, 0.0715], ["N", 0.6667, 0.8333, 0.0715], ["N", 0.5, 0.0, 0.0715], ["N", 0.6667, 0.3333, 0.0715], ["N", 0.8333, 0.6667, 0.0715], ["N", 0.8333, 0.1667, 0.0715], ["Ga", 0.0, 0.5, 0.1147], ["Ga", 0.1667, 0.8333, 0.1147], ["Ga", 0.0, 0.0, 0.1147], ["Ga", 0.1667, 0.3333, 0.1147], ["Ga", 0.3333, 0.6667, 0.1147], ["Ga", 0.3333, 0.1667, 0.1147], ["Ga", 0.5, 0.5, 0.1147], ["Ga", 0.6667, 0.8333, 0.1147], ["Ga", 0.5, 0.0, 0.1147], ["Ga", 0.6667, 0.3333, 0.1147], ["Ga", 0.8333, 0.6667, 0.1147], ["Ga", 0.8333, 0.1667, 0.1147], ["N", 0.1667, 0.6667, 0.1288], ["N", 0.3333, 1.0, 0.1288], ["N", 0.1667, 0.1667, 0.1288], ["N", 0.3333, 0.5, 0.1288], ["N", 0.5, 0.8333, 0.1288], ["N", 0.5, 0.3333, 0.1288], ["N", 0.6667, 0.6667, 0.1288], ["N", 0.8333, 1.0, 0.1288], ["N", 0.6667, 0.1667, 0.1288], ["N", 0.8333, 0.5, 0.1288], ["N", 0.0, 0.8333, 0.1288], ["N", 1.0, 0.3333, 0.1288], ["Ga", 0.1667, 0.6667, 0.172], ["Ga", 0.3333, 1.0, 0.172], ["Ga", 0.1667, 0.1667, 0.172], ["Ga", 0.3333, 0.5, 0.172], ["Ga", 0.5, 0.8333, 0.172], ["Ga", 0.5, 0.3333, 0.172], ["Ga", 0.6667, 0.6667, 0.172], ["Ga", 0.8333, 1.0, 0.172], ["Ga", 0.6667, 0.1667, 0.172], ["Ga", 0.8333, 0.5, 0.172], ["Ga", 0.0, 0.8333, 0.172], ["Ga", 1.0, 0.3333, 0.172], ["N", 0.0, 0.5, 0.1861], ["N", 0.1667, 0.8333, 0.1861], ["N", 0.0, 0.0, 0.1861], ["N", 0.1667, 0.3333, 0.1861], ["N", 0.3333, 0.6667, 0.1861], ["N", 0.3333, 0.1667, 0.1861], ["N", 0.5, 0.5, 0.1861], ["N", 0.6667, 0.8333, 0.1861], ["N", 0.5, 0.0, 0.1861], ["N", 0.6667, 0.3333, 0.1861], ["N", 0.8333, 0.6667, 0.1861], ["N", 0.8333, 0.1667, 0.1861], ["Ga", 0.0, 0.5, 0.2293], ["Ga", 0.1667, 0.8333, 0.2293], ["Ga", 0.0, 0.0, 0.2293], ["Ga", 0.1667, 0.3333, 0.2293], ["Ga", 0.3333, 0.6667, 0.2293], ["Ga", 0.3333, 0.1667, 0.2293], ["Ga", 0.5, 0.5, 0.2293], ["Ga", 0.6667, 0.8333, 0.2293], ["Ga", 0.5, 0.0, 0.2293], ["Ga", 0.6667, 0.3333, 0.2293], ["Ga", 0.8333, 0.6667, 0.2293], ["Ga", 0.8333, 0.1667, 0.2293], ["N", 0.1667, 0.6667, 0.2435], ["N", 0.3333, 1.0, 0.2435], ["N", 0.1667, 0.1667, 0.2435], ["N", 0.3333, 0.5, 0.2435], ["N", 0.5, 0.8333, 0.2435], ["N", 0.5, 0.3333, 0.2435], ["N", 0.6667, 0.6667, 0.2435], ["N", 0.8333, 1.0, 0.2435], ["N", 0.6667, 0.1667, 0.2435], ["N", 0.8333, 0.5, 0.2435], ["N", 0.0, 0.8333, 0.2435], ["N", 1.0, 0.3333, 0.2435], ["H", 0.3333, 1.0, 0.266], ["H", 0.1667, 0.1667, 0.266], ["H", 0.3333, 0.5, 0.266], ["H", 0.5, 0.8333, 0.266], ["H", 0.6667, 0.6667, 0.266], ["H", 0.6667, 0.1667, 0.266], ["H", 0.8333, 0.5, 0.266], ["H", 0.0, 0.8333, 0.266], ["H", 1.0, 0.3333, 0.266], ["O", 0.539, 0.3241, 0.9124], ["Al", 0.8831, 0.3475, 0.7931], ["O", 0.8274, 0.7328, 0.7953], ["Al", 0.5597, 0.7973, 0.7401], ["O", 0.174, 0.1744, 0.7162], ["Al", 0.1879, 0.0294, 0.7315], ["O", 0.8305, 0.849, 0.7051], ["Al", 0.4526, 0.5197, 0.724], ["O", 0.5968, 0.6639, 0.9223], ["O", 0.2255, 0.9871, 0.8301], ["O", 0.4963, 0.6259, 0.7594], ["Al", 0.7669, 0.5407, 0.795], ["Al", 0.5773, 0.2238, 0.9371], ["O", 0.5784, 0.1989, 0.7135], ["Al", 0.167, 0.6337, 0.6778], ["Al", 0.1929, 0.1695, 0.9492], ["Al", 0.6857, 0.0437, 0.939], ["O", 0.0038, 0.0452, 0.8641], ["O", 0.9677, 0.853, 0.9095], ["Al", 0.152, 0.0906, 0.8411], ["O", 0.8956, 0.4934, 0.8106], ["O", 0.341, 0.6547, 0.9598], ["Al", 0.629, 0.3606, 0.7314], ["O", 0.1583, 0.7763, 0.6581], ["Al", 0.5289, 0.503, 0.8322], ["Al", 0.877, 0.9598, 0.7375], ["O", 0.5397, 0.509, 0.659], ["Al", 0.168, 0.3444, 0.7313], ["Al", 0.5056, 0.1824, 0.6774], ["O", 0.7244, 0.8688, 0.76], ["O", 0.1604, 0.1766, 0.9122], ["O", 0.0513, 0.4958, 0.9603], ["Al", 0.3448, 0.5117, 0.779], ["O", 0.016, 0.9342, 0.7517], ["O", 0.7322, 0.1985, 0.8081], ["Ga", 0.2427, 0.6967, 0.7417], ["O", 0.0504, 0.9934, 0.9608], ["O", 0.852, 0.1565, 0.66], ["O", 0.4906, 0.4893, 0.9608], ["O", 0.8389, 0.0235, 0.9128], ["Al", 0.9407, 0.5391, 0.8488], ["O", 0.4489, 0.0302, 0.8052], ["Al", 0.5071, 0.0165, 0.7295], ["O", 0.8452, 0.9878, 0.8163], ["O", 0.6579, 0.0902, 0.7549], ["O", 0.755, 0.8235, 0.8749], ["O", 0.4416, 0.0096, 0.6626], ["Al", 0.2791, 0.9718, 0.7938], ["Al", 0.1588, 0.4482, 0.8313], ["Al", 0.9422, 0.827, 0.6817], ["O", 0.4016, 0.4105, 0.8052], ["O", 0.3048, 0.7684, 0.7008], ["Al", 0.4588, 0.73, 0.8271], ["O", 0.3036, 0.5812, 0.8111], ["Al", 0.2662, 0.9015, 0.6866], ["O", 0.0328, 0.4739, 0.6604], ["Ga", 0.6524, 0.5184, 0.9353], ["O", 0.1362, 0.7834, 0.9581], ["Al", 0.9978, 0.8196, 0.946], ["O", 0.4217, 0.8387, 0.754], ["O", 0.7033, 0.1931, 0.9167], ["O", 0.8341, 0.6579, 0.6634], ["Al", 0.5954, 0.0339, 0.7912], ["O", 0.6501, 0.8679, 0.6578], ["O", 0.7422, 0.5565, 0.8974], ["O", 0.1561, 0.8155, 0.7753], ["O", 0.0111, 0.3555, 0.908], ["Al", 0.9799, 0.7807, 0.7715], ["O", 0.2945, 0.4386, 0.7025], ["O", 0.9435, 0.9583, 0.6577], ["O", 0.3454, 0.1779, 0.9608], ["O", 0.2045, 0.383, 0.862], ["Al", 0.3714, 0.0738, 0.8573], ["O", 0.2989, 0.1056, 0.7677], ["O", 0.6727, 0.3738, 0.9604], ["O", 0.0919, 0.526, 0.8561], ["Al", 0.0019, 0.3069, 0.6744], ["O", 0.7784, 0.4719, 0.7096], ["Al", 0.4269, 0.5765, 0.9376], ["O", 0.672, 0.4793, 0.8297], ["Ga", 0.4043, 0.2909, 0.7772], ["O", 0.8511, 0.1904, 0.9607], ["Al", 0.3965, 0.826, 0.8908], ["O", 0.5872, 0.6775, 0.8228], ["Al", 0.6992, 0.2156, 0.8449], ["Al", 0.6133, 0.393, 0.8762], ["Al", 0.8419, 0.2584, 0.892], ["Al", 0.6828, 0.8398, 0.9118], ["O", 0.1399, 0.2891, 0.6578], ["Al", 0.1817, 0.4991, 0.8889], ["Al", 0.8266, 0.9906, 0.8555], ["O", 0.1388, 0.1658, 0.8096], ["O", 0.3278, 0.656, 0.6577], ["Al", 0.6728, 0.4985, 0.679], ["O", 0.3652, 0.9582, 0.8828], ["O", 0.3515, 0.1905, 0.6633], ["O", 0.5289, 0.6859, 0.7081], ["O", 0.0096, 0.3184, 0.7131], ["O", 0.7822, 0.1266, 0.8628], ["O", 0.5464, 0.0671, 0.9585], ["O", 0.0168, 0.323, 0.8089], ["Al", 0.984, 0.1457, 0.7988], ["O", 0.8377, 0.0652, 0.7132], ["O", 0.5503, 0.2163, 0.8568], ["Al", 0.9182, 0.5119, 0.7329], ["O", 0.8862, 0.6029, 0.7608], ["Ga", 0.4824, 0.7798, 0.6814], ["O", 0.2915, 0.1786, 0.866], ["O", 0.2113, 0.5169, 0.7544], ["O", 0.5585, 0.8966, 0.9112], ["O", 0.6061, 0.383, 0.7697], ["O", 0.8688, 0.3546, 0.7544], ["Al", 0.7169, 0.8179, 0.7984], ["Al", 0.8496, 0.7254, 0.8815], ["O", 0.2334, 0.6682, 0.9083], ["O", 0.6457, 0.3324, 0.6604], ["Al", 0.8475, 0.1925, 0.7377], ["O", 0.3195, 0.3694, 0.7538], ["O", 0.4062, 0.7274, 0.8624], ["O", 0.8362, 0.6781, 0.9586], ["O", 0.5387, 0.4289, 0.7118], ["O", 0.9461, 0.6915, 0.8571], ["Ga", 0.2707, 0.2804, 0.6827], ["O", 0.5812, 0.8812, 0.8071], ["O", 0.0786, 0.6072, 0.7162], ["O", 0.3047, 0.4643, 0.9114], ["O", 0.1411, 0.2916, 0.9628], ["Al", 0.8069, 0.9791, 0.6789], ["Al", 0.0118, 0.3257, 0.9467], ["Al", 0.3061, 0.3308, 0.8844], ["O", 0.5734, 0.9266, 0.7089], ["Al", 0.1888, 0.6591, 0.9455], ["O", 0.1087, 0.9025, 0.6986], ["O", 0.3401, 0.0086, 0.7189], ["O", 0.8116, 0.3717, 0.8669], ["Al", 0.9983, 0.0297, 0.903], ["O", 0.9509, 0.1477, 0.7615], ["O", 0.4806, 0.4411, 0.8683], ["O", 0.6843, 0.8965, 0.9583]]}, "structure_after_r2scan": {"lattice_angstrom": [[9.567, 5.524, 0.0], [-9.567, 5.524, 0.0], [0.0, 0.0, 45.299]], "sites_fractional": [["Ga", 0.9989, 0.4944, 0.6191], ["Ga", 0.1616, 0.8233, 0.6182], ["Ga", 0.9915, 0.9954, 0.6186], ["Ga", 0.1629, 0.3279, 0.6176], ["Ga", 0.3297, 0.6605, 0.6173], ["Ga", 0.331, 0.1675, 0.6199], ["Ga", 0.5038, 0.5012, 0.6204], ["Ga", 0.6614, 0.834, 0.6183], ["Ga", 0.4881, 0.9966, 0.6217], ["Ga", 0.6619, 0.3324, 0.6196], ["Ga", 0.8298, 0.6661, 0.6214], ["Ga", 0.828, 0.1606, 0.6191], ["N", 0.1619, 0.6587, 0.6037], ["N", 0.3253, 0.9975, 0.6057], ["N", 0.1628, 0.1601, 0.6053], ["N", 0.3328, 0.494, 0.6052], ["N", 0.4928, 0.8341, 0.6051], ["N", 0.4962, 0.3303, 0.6046], ["N", 0.6682, 0.6706, 0.605], ["N", 0.8284, 0.9983, 0.6037], ["N", 0.6595, 0.162, 0.6071], ["N", 0.8319, 0.4986, 0.6068], ["N", 0.9968, 0.8291, 0.6058], ["N", 0.9951, 0.3279, 0.6045], ["Ga", 0.166, 0.6655, 0.5614], ["Ga", 0.3327, 0.0001, 0.5625], ["Ga", 0.1666, 0.1653, 0.5621], ["Ga", 0.3341, 0.4991, 0.5621], ["Ga", 0.4994, 0.8344, 0.5622], ["Ga", 0.4993, 0.3331, 0.5621], ["Ga", 0.6674, 0.6674, 0.5624], ["Ga", 0.8327, 0.9999, 0.5616], ["Ga", 0.6653, 0.1656, 0.563], ["Ga", 0.8333, 0.5004, 0.5628], ["Ga", 0.9991, 0.8323, 0.5625], ["Ga", 0.9992, 0.3327, 0.5618], ["N", 0.0, 0.5, 0.5479], ["N", 0.1667, 0.8333, 0.5479], ["N", 0.0, 0.0, 0.5479], ["N", 0.1667, 0.3333, 0.5479], ["N", 0.3333, 0.6667, 0.5479], ["N", 0.3333, 0.1667, 0.5479], ["N", 0.5, 0.5, 0.5479], ["N", 0.6667, 0.8333, 0.5479], ["N", 0.5, 0.0, 0.5479], ["N", 0.6667, 0.3333, 0.5479], ["N", 0.8333, 0.6667, 0.5479], ["N", 0.8333, 0.1667, 0.5479], ["Ga", 0.0, 0.5, 0.5047], ["Ga", 0.1667, 0.8333, 0.5047], ["Ga", 0.0, 0.0, 0.5047], ["Ga", 0.1667, 0.3333, 0.5047], ["Ga", 0.3333, 0.6667, 0.5047], ["Ga", 0.3333, 0.1667, 0.5047], ["Ga", 0.5, 0.5, 0.5047], ["Ga", 0.6667, 0.8333, 0.5047], ["Ga", 0.5, 0.0, 0.5047], ["Ga", 0.6667, 0.3333, 0.5047], ["Ga", 0.8333, 0.6667, 0.5047], ["Ga", 0.8333, 0.1667, 0.5047], ["N", 0.1667, 0.6667, 0.4906], ["N", 0.3333, 1.0, 0.4906], ["N", 0.1667, 0.1667, 0.4906], ["N", 0.3333, 0.5, 0.4906], ["N", 0.5, 0.8333, 0.4906], ["N", 0.5, 0.3333, 0.4906], ["N", 0.6667, 0.6667, 0.4906], ["N", 0.8333, 1.0, 0.4906], ["N", 0.6667, 0.1667, 0.4906], ["N", 0.8333, 0.5, 0.4906], ["N", 0.0, 0.8333, 0.4906], ["N", 1.0, 0.3333, 0.4906], ["Ga", 0.1667, 0.6667, 0.4474], ["Ga", 0.3333, 1.0, 0.4474], ["Ga", 0.1667, 0.1667, 0.4474], ["Ga", 0.3333, 0.5, 0.4474], ["Ga", 0.5, 0.8333, 0.4474], ["Ga", 0.5, 0.3333, 0.4474], ["Ga", 0.6667, 0.6667, 0.4474], ["Ga", 0.8333, 1.0, 0.4474], ["Ga", 0.6667, 0.1667, 0.4474], ["Ga", 0.8333, 0.5, 0.4474], ["Ga", 0.0, 0.8333, 0.4474], ["Ga", 1.0, 0.3333, 0.4474], ["N", 0.0, 0.5, 0.4333], ["N", 0.1667, 0.8333, 0.4333], ["N", 0.0, 0.0, 0.4333], ["N", 0.1667, 0.3333, 0.4333], ["N", 0.3333, 0.6667, 0.4333], ["N", 0.3333, 0.1667, 0.4333], ["N", 0.5, 0.5, 0.4333], ["N", 0.6667, 0.8333, 0.4333], ["N", 0.5, 0.0, 0.4333], ["N", 0.6667, 0.3333, 0.4333], ["N", 0.8333, 0.6667, 0.4333], ["N", 0.8333, 0.1667, 0.4333], ["Ga", 0.0, 0.5, 0.3901], ["Ga", 0.1667, 0.8333, 0.3901], ["Ga", 0.0, 0.0, 0.3901], ["Ga", 0.1667, 0.3333, 0.3901], ["Ga", 0.3333, 0.6667, 0.3901], ["Ga", 0.3333, 0.1667, 0.3901], ["Ga", 0.5, 0.5, 0.3901], ["Ga", 0.6667, 0.8333, 0.3901], ["Ga", 0.5, 0.0, 0.3901], ["Ga", 0.6667, 0.3333, 0.3901], ["Ga", 0.8333, 0.6667, 0.3901], ["Ga", 0.8333, 0.1667, 0.3901], ["N", 0.1667, 0.6667, 0.3759], ["N", 0.3333, 1.0, 0.3759], ["N", 0.1667, 0.1667, 0.3759], ["N", 0.3333, 0.5, 0.3759], ["N", 0.5, 0.8333, 0.3759], ["N", 0.5, 0.3333, 0.3759], ["N", 0.6667, 0.6667, 0.3759], ["N", 0.8333, 1.0, 0.3759], ["N", 0.6667, 0.1667, 0.3759], ["N", 0.8333, 0.5, 0.3759], ["N", 0.0, 0.8333, 0.3759], ["N", 1.0, 0.3333, 0.3759], ["H", 0.3333, 1.0, 0.3534], ["H", 0.1667, 0.1667, 0.3534], ["H", 0.3333, 0.5, 0.3534], ["H", 0.5, 0.8333, 0.3534], ["H", 0.6667, 0.6667, 0.3534], ["H", 0.6667, 0.1667, 0.3534], ["H", 0.8333, 0.5, 0.3534], ["H", 0.0, 0.8333, 0.3534], ["H", 1.0, 0.3333, 0.3534], ["Ga", 0.0059, 0.5023, 0.0009], ["Ga", 0.1685, 0.8332, 0.0001], ["Ga", 0.0053, 0.0015, 0.0015], ["Ga", 0.1685, 0.3334, 0.0033], ["Ga", 0.3429, 0.6701, 0.0012], ["Ga", 0.342, 0.1712, 0.0003], ["Ga", 0.5016, 0.4988, 0.0007], ["Ga", 0.6718, 0.8441, 0.9967], ["Ga", 0.5076, 0.0108, 0.9976], ["Ga", 0.6728, 0.3411, 0.9997], ["Ga", 0.8315, 0.6669, 0.9993], ["Ga", 0.8368, 0.1696, 0.0008], ["N", 0.1734, 0.6698, 0.0139], ["N", 0.336, 0.9997, 0.0129], ["N", 0.172, 0.1674, 0.0153], ["N", 0.3361, 0.5012, 0.0149], ["N", 0.5048, 0.8418, 0.0132], ["N", 0.5056, 0.3365, 0.0153], ["N", 0.6676, 0.6729, 0.0129], ["N", 0.84, 0.0039, 0.0141], ["N", 0.6719, 0.1735, 0.0143], ["N", 0.8408, 0.5059, 0.0138], ["N", 0.0018, 0.832, 0.014], ["N", 0.0027, 0.3363, 0.0154], ["Ga", 0.1677, 0.6672, 0.0573], ["Ga", 0.3343, 0.9999, 0.0566], ["Ga", 0.1675, 0.1663, 0.0579], ["Ga", 0.3341, 0.5004, 0.0578], ["Ga", 0.5016, 0.8356, 0.0565], ["Ga", 0.5007, 0.3337, 0.0576], ["Ga", 0.6669, 0.6684, 0.0564], ["Ga", 0.8337, 0.0, 0.057], ["Ga", 0.6669, 0.1676, 0.0571], ["Ga", 0.8339, 0.5006, 0.0571], ["Ga", 0.9999, 0.8326, 0.0573], ["Ga", 0.9996, 0.3334, 0.058], ["N", 0.0, 0.5, 0.0715], ["N", 0.1667, 0.8333, 0.0715], ["N", 0.0, 0.0, 0.0715], ["N", 0.1667, 0.3333, 0.0715], ["N", 0.3333, 0.6667, 0.0715], ["N", 0.3333, 0.1667, 0.0715], ["N", 0.5, 0.5, 0.0715], ["N", 0.6667, 0.8333, 0.0715], ["N", 0.5, 0.0, 0.0715], ["N", 0.6667, 0.3333, 0.0715], ["N", 0.8333, 0.6667, 0.0715], ["N", 0.8333, 0.1667, 0.0715], ["Ga", 0.0, 0.5, 0.1147], ["Ga", 0.1667, 0.8333, 0.1147], ["Ga", 0.0, 0.0, 0.1147], ["Ga", 0.1667, 0.3333, 0.1147], ["Ga", 0.3333, 0.6667, 0.1147], ["Ga", 0.3333, 0.1667, 0.1147], ["Ga", 0.5, 0.5, 0.1147], ["Ga", 0.6667, 0.8333, 0.1147], ["Ga", 0.5, 0.0, 0.1147], ["Ga", 0.6667, 0.3333, 0.1147], ["Ga", 0.8333, 0.6667, 0.1147], ["Ga", 0.8333, 0.1667, 0.1147], ["N", 0.1667, 0.6667, 0.1288], ["N", 0.3333, 1.0, 0.1288], ["N", 0.1667, 0.1667, 0.1288], ["N", 0.3333, 0.5, 0.1288], ["N", 0.5, 0.8333, 0.1288], ["N", 0.5, 0.3333, 0.1288], ["N", 0.6667, 0.6667, 0.1288], ["N", 0.8333, 1.0, 0.1288], ["N", 0.6667, 0.1667, 0.1288], ["N", 0.8333, 0.5, 0.1288], ["N", 0.0, 0.8333, 0.1288], ["N", 1.0, 0.3333, 0.1288], ["Ga", 0.1667, 0.6667, 0.172], ["Ga", 0.3333, 1.0, 0.172], ["Ga", 0.1667, 0.1667, 0.172], ["Ga", 0.3333, 0.5, 0.172], ["Ga", 0.5, 0.8333, 0.172], ["Ga", 0.5, 0.3333, 0.172], ["Ga", 0.6667, 0.6667, 0.172], ["Ga", 0.8333, 1.0, 0.172], ["Ga", 0.6667, 0.1667, 0.172], ["Ga", 0.8333, 0.5, 0.172], ["Ga", 0.0, 0.8333, 0.172], ["Ga", 1.0, 0.3333, 0.172], ["N", 0.0, 0.5, 0.1861], ["N", 0.1667, 0.8333, 0.1861], ["N", 0.0, 0.0, 0.1861], ["N", 0.1667, 0.3333, 0.1861], ["N", 0.3333, 0.6667, 0.1861], ["N", 0.3333, 0.1667, 0.1861], ["N", 0.5, 0.5, 0.1861], ["N", 0.6667, 0.8333, 0.1861], ["N", 0.5, 0.0, 0.1861], ["N", 0.6667, 0.3333, 0.1861], ["N", 0.8333, 0.6667, 0.1861], ["N", 0.8333, 0.1667, 0.1861], ["Ga", 0.0, 0.5, 0.2293], ["Ga", 0.1667, 0.8333, 0.2293], ["Ga", 0.0, 0.0, 0.2293], ["Ga", 0.1667, 0.3333, 0.2293], ["Ga", 0.3333, 0.6667, 0.2293], ["Ga", 0.3333, 0.1667, 0.2293], ["Ga", 0.5, 0.5, 0.2293], ["Ga", 0.6667, 0.8333, 0.2293], ["Ga", 0.5, 0.0, 0.2293], ["Ga", 0.6667, 0.3333, 0.2293], ["Ga", 0.8333, 0.6667, 0.2293], ["Ga", 0.8333, 0.1667, 0.2293], ["N", 0.1667, 0.6667, 0.2435], ["N", 0.3333, 1.0, 0.2435], ["N", 0.1667, 0.1667, 0.2435], ["N", 0.3333, 0.5, 0.2435], ["N", 0.5, 0.8333, 0.2435], ["N", 0.5, 0.3333, 0.2435], ["N", 0.6667, 0.6667, 0.2435], ["N", 0.8333, 1.0, 0.2435], ["N", 0.6667, 0.1667, 0.2435], ["N", 0.8333, 0.5, 0.2435], ["N", 0.0, 0.8333, 0.2435], ["N", 1.0, 0.3333, 0.2435], ["H", 0.3333, 1.0, 0.266], ["H", 0.1667, 0.1667, 0.266], ["H", 0.3333, 0.5, 0.266], ["H", 0.5, 0.8333, 0.266], ["H", 0.6667, 0.6667, 0.266], ["H", 0.6667, 0.1667, 0.266], ["H", 0.8333, 0.5, 0.266], ["H", 0.0, 0.8333, 0.266], ["H", 1.0, 0.3333, 0.266], ["O", 0.5384, 0.3282, 0.9119], ["Al", 0.8786, 0.3512, 0.7932], ["O", 0.8173, 0.7331, 0.7952], ["Al", 0.5563, 0.7991, 0.7398], ["O", 0.1668, 0.1736, 0.7165], ["Al", 0.1828, 0.0298, 0.7323], ["O", 0.8249, 0.8514, 0.7048], ["Al", 0.4497, 0.5214, 0.7239], ["O", 0.5904, 0.6662, 0.9213], ["O", 0.2293, 0.9985, 0.8319], ["O", 0.4937, 0.6284, 0.7592], ["Al", 0.7591, 0.542, 0.795], ["Al", 0.575, 0.2258, 0.9366], ["O", 0.5727, 0.2033, 0.7138], ["Al", 0.1643, 0.6366, 0.6773], ["Al", 0.1863, 0.1704, 0.949], ["Al", 0.6831, 0.0448, 0.9387], ["O", 0.9969, 0.0484, 0.8643], ["O", 0.962, 0.8557, 0.9092], ["Al", 0.148, 0.0967, 0.842], ["O", 0.8881, 0.4959, 0.8104], ["O", 0.3371, 0.6575, 0.9596], ["Al", 0.6286, 0.3663, 0.7316], ["O", 0.1569, 0.7803, 0.6579], ["Al", 0.5236, 0.5091, 0.8325], ["Al", 0.8733, 0.963, 0.7373], ["O", 0.5456, 0.5163, 0.6584], ["Al", 0.1652, 0.3445, 0.7315], ["Al", 0.5027, 0.1864, 0.6776], ["O", 0.7204, 0.8721, 0.7596], ["O", 0.1471, 0.1787, 0.9127], ["O", 0.048, 0.4973, 0.9601], ["Al", 0.3431, 0.5136, 0.7791], ["O", 0.0091, 0.9345, 0.7515], ["O", 0.7283, 0.2026, 0.808], ["Ga", 0.2443, 0.693, 0.7401], ["O", 0.0459, 0.9941, 0.9607], ["O", 0.8486, 0.1597, 0.6599], ["O", 0.4878, 0.4932, 0.9604], ["O", 0.8277, 0.0212, 0.9132], ["Al", 0.9332, 0.543, 0.8486], ["O", 0.4469, 0.0371, 0.8022], ["Al", 0.5047, 0.0201, 0.7295], ["O", 0.8414, 0.9919, 0.8157], ["O", 0.6567, 0.0945, 0.7542], ["O", 0.7498, 0.8268, 0.874], ["O", 0.4387, 0.0145, 0.6624], ["Al", 0.274, 0.9784, 0.795], ["Al", 0.1536, 0.4555, 0.831], ["Al", 0.9387, 0.8306, 0.6819], ["O", 0.3986, 0.4143, 0.8053], ["O", 0.3024, 0.7714, 0.7], ["Al", 0.4532, 0.738, 0.8262], ["O", 0.2989, 0.5853, 0.8106], ["Al", 0.2625, 0.9046, 0.6868], ["O", 0.0313, 0.4765, 0.66], ["Ga", 0.6464, 0.5178, 0.9344], ["O", 0.1327, 0.7853, 0.9578], ["Al", 0.9943, 0.8219, 0.9455], ["O", 0.4175, 0.8376, 0.7531], ["O", 0.6995, 0.1946, 0.9164], ["O", 0.8353, 0.6618, 0.6634], ["Al", 0.594, 0.0402, 0.7904], ["O", 0.6473, 0.8712, 0.6575], ["O", 0.739, 0.5609, 0.8968], ["O", 0.1464, 0.823, 0.7782], ["O", 0.0047, 0.3588, 0.9077], ["Al", 0.9729, 0.7838, 0.7725], ["O", 0.2914, 0.4372, 0.7023], ["O", 0.9399, 0.9606, 0.6576], ["O", 0.3398, 0.1803, 0.9603], ["O", 0.1999, 0.3907, 0.8617], ["Al", 0.3634, 0.0813, 0.8609], ["O", 0.2905, 0.1084, 0.7678], ["O", 0.6692, 0.3752, 0.9601], ["O", 0.0842, 0.5301, 0.856], ["Al", 0.9981, 0.3093, 0.6745], ["O", 0.7788, 0.4736, 0.7095], ["Al", 0.423, 0.5801, 0.9374], ["O", 0.6658, 0.4829, 0.8305], ["Ga", 0.4006, 0.2925, 0.7777], ["O", 0.8488, 0.1926, 0.9603], ["Al", 0.3887, 0.8321, 0.8911], ["O", 0.5794, 0.682, 0.8226], ["Al", 0.6901, 0.216, 0.8447], ["Al", 0.6104, 0.3988, 0.8752], ["Al", 0.8362, 0.2627, 0.8914], ["Al", 0.6736, 0.8398, 0.91], ["O", 0.1341, 0.2888, 0.6577], ["Al", 0.1718, 0.5012, 0.8889], ["Al", 0.8212, 0.9941, 0.8546], ["O", 0.1348, 0.1683, 0.81], ["O", 0.3248, 0.6581, 0.6574], ["Al", 0.6744, 0.5027, 0.6792], ["O", 0.3551, 0.9658, 0.8866], ["O", 0.3487, 0.1942, 0.6631], ["O", 0.5203, 0.6872, 0.708], ["O", 0.0083, 0.3222, 0.7131], ["O", 0.7768, 0.1298, 0.8624], ["O", 0.5439, 0.0704, 0.9583], ["O", 0.0134, 0.3278, 0.8087], ["Al", 0.9816, 0.1504, 0.7988], ["O", 0.8363, 0.0698, 0.7131], ["O", 0.5419, 0.2178, 0.8567], ["Al", 0.9177, 0.5172, 0.7333], ["O", 0.8827, 0.6074, 0.7607], ["Ga", 0.4793, 0.7845, 0.6811], ["O", 0.284, 0.186, 0.8677], ["O", 0.2094, 0.5157, 0.7538], ["O", 0.5513, 0.898, 0.9107], ["O", 0.6047, 0.3888, 0.77], ["O", 0.8671, 0.3585, 0.7545], ["Al", 0.7106, 0.8211, 0.7981], ["Al", 0.8451, 0.7296, 0.881], ["O", 0.2271, 0.6705, 0.908], ["O", 0.6435, 0.3345, 0.6604], ["Al", 0.8471, 0.1975, 0.7376], ["O", 0.3196, 0.372, 0.7535], ["O", 0.4015, 0.7449, 0.8609], ["O", 0.8341, 0.6806, 0.9583], ["O", 0.5418, 0.4374, 0.7117], ["O", 0.9416, 0.6973, 0.8564], ["Ga", 0.2609, 0.2761, 0.683], ["O", 0.5779, 0.8866, 0.8061], ["O", 0.0775, 0.6094, 0.7159], ["O", 0.2982, 0.4686, 0.9114], ["O", 0.1381, 0.2949, 0.9629], ["Al", 0.8025, 0.9815, 0.6791], ["Al", 0.0088, 0.3278, 0.9463], ["Al", 0.3017, 0.3407, 0.8845], ["O", 0.5711, 0.9318, 0.7083], ["Al", 0.1846, 0.661, 0.9453], ["O", 0.1053, 0.9057, 0.6987], ["O", 0.3361, 0.0095, 0.7193], ["O", 0.8035, 0.3741, 0.8664], ["Al", 0.9884, 0.0309, 0.9032], ["O", 0.9501, 0.1522, 0.7613], ["O", 0.4757, 0.4466, 0.8685], ["O", 0.6757, 0.8983, 0.9589]]}, "definitions": "The barrier for holes is the channel's valence edge less the insulator's, and that for electrons is the insulator's conduction edge less the channel's. By our own rule, the glass's valence edge passes over one filled level for every 20 anions, which in oxides usually puts it 0.2 to 0.7 eV under the highest, and with nitrogen can put it further. Its conduction edge passes over up to as many empty levels that are spread over fewer than ten atoms.", "run_times": ["r²SCAN and HSE06 on the channel's crystal (4 atoms): 11 s on 16 vCPUs (Intel Xeon).", "melt, quench and vibrations of the glass with PET-MAD, 6 runs (125 atoms): 2,882 to 3,469 s each on 4 vCPUs (AMD EPYC).", "r²SCAN relaxation of the glass in the DFT code, 6 runs (125 atoms): 82 to 259 s each on 16 vCPUs (AMD EPYC).", "levels of the glass in the DFT code, once with HSE06 and twice with dielectric-dependent PBE0, 6 runs (125 atoms): 186 to 327 s each on 16 vCPUs (AMD EPYC).", "melt and quench of the insulator on the channel with PET-MAD, 10 runs (307 atoms): 750 to 2,864 s each on 16 vCPUs (AMD EPYC, Intel Xeon).", "r²SCAN relaxation of the stack in the DFT code, 10 runs (397 atoms): 287 to 621 s each on 16 vCPUs (AMD EPYC, Intel Xeon)."]}